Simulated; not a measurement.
{"formula": "CuAu5", "space_group": "P-62m", "property": "Mössbauer parameters", "of": {"nucleus": "197Au"}, "method": {"name": "r²SCAN", "program": "dft", "known_error": "Those of linear gold(I) were 11 to 38% too small, and those of square-planar gold(III) up to 1.9 mm/s off, most of all where the measured one is near zero."}, "notes": ["Spin–orbit coupling is left out, which can move the gradients at and beside Au. In our tests it moved some heavy elements' by next to nothing, and Bi's in Bi₂Se₃ by over half.", "Where the asymmetry is near 1, the signs and Vzz's axis say little."], "caution": "The crystal's structure or ground state is in some doubt; see the notes after the results.", "values": {"sites": {"Au1": {"isomer_shift_mm_per_s": null, "quadrupole_splitting_mm_per_s": -0.26, "Vzz_1e21_V_per_m2": -2.47, "asymmetry": 0, "Vzz_axis": "along c"}, "Au2": {"isomer_shift_mm_per_s": null, "quadrupole_splitting_mm_per_s": 0.44, "Vzz_1e21_V_per_m2": 3.77, "asymmetry": 0.83, "Vzz_axis": "along c"}}}, "structure": {"cell": {"a": 4.95, "c": 4.721}, "sites": [["Cu", "1a", 0, 0, 0], ["Au", "2c", "1/3", "2/3", 0], ["Au", "3g", 0.3259, 0, 0.5]], "relaxed_in": "r²SCAN", "starting_structure": "a calculated one from the Alexandria database"}, "ground_state": {"method": "r²SCAN", "program": "dft", "energy_above_hull_meV_per_atom": 31, "magnetic_order": "none"}, "notes_on_the_results": {"notes": ["The parameters are for atoms at rest. Velocities are for the γ ray of 77.3 keV. The splitting has the sign of eQVzz, for the ground level's tabulated quadrupole moment Q of +547 mb (Stone, IAEA, INDC(NDS)-0833, 2021). A site's number counts its element's sites in the structure's order.", "At Au1 the isomer shift comes out as −0.03 mm/s.", "At Au2 the isomer shift comes out as −0.35 mm/s.", "By Löwdin's projections in the DFT code, Au1's d orbitals hold 9.78 electrons, and dxy + dx²−y² − (dxz + dyz)/2 − dz² is 0.00, with z along the axis of Vzz; Au2's d orbitals hold 9.77 electrons, and dxy + dx²−y² − (dxz + dyz)/2 − dz² is −0.01, with z along the axis of Vzz. These counts move charge from anions to cations, so they compare only between sites with like neighbours, and to about 0.03 electron. A positive imbalance makes Vzz more positive, but uneven p orbitals, which aren't counted, often outweigh it.", "The isomer shift is against a source in Pt, from the density at the nucleus by a straight line that is fitted to the measured shifts of 12 sites. It misses those by nearly a fifth of their range, so the shift isn't given as a value.", "The remaining notes are on the crystal's structure and ground state.", "Another structure of this formula, one from Alexandria in space group P4/mmm, lies 30 meV per atom below the crystal."]}, "run_times": {"this_property": ["r²SCAN single point with electric field gradients (6 atoms, 17×17×17 k-mesh): 75 s on 4 vCPUs (Intel Xeon).", "r²SCAN single point with electric field gradients on a coarser k-mesh as a check (6 atoms, 2,366 k-points): 30 s on 4 vCPUs (Intel Xeon).", "r²SCAN single point (6 atoms, 1,100 k-points): 21 s on 4 vCPUs (Intel Xeon).", "Together these used 8.4 vCPU-minutes."]}}